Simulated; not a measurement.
{"formula": "SrIrIn6", "space_group": "Pmma", "property": "Seebeck coefficient against doping and temperature", "of": {"carriers": "electrons"}, "method": {"name": "Boltzmann equation at a constant relaxation time, on HSE06's bands with spin–orbit coupling, as our own script fitted them to its levels and r²SCAN's", "program": "The DFT code and BoltzTraP2 26.3.1", "known_error": "In our tests on five undoped semimetals at 300 K, it had the wrong sign in two, and missed the measured coefficients by 8 to 79 μV/K, while it gave another, Fe₂VAl, a false gap of about 1 eV. In later tests with the DFT code on ScAs and WSi₂, whose bands overlap by over 1 eV, it had the right signs, and missed their small coefficients by up to 7 μV/K. Our only test on a doped crystal whose bands overlap by over 0.1 eV in r²SCAN was Cu₃SbSe₄, which is really a semiconductor, and there it missed measured coefficients by up to 370 μV/K."}, "notes": ["Each mass is that of one parabolic band with as many electrons and the same conductivity or Seebeck coefficient. Those are of the electrons alone, and count the undoped crystal's own among them.", "The values without an axis are for grains of all orientations side by side.", "While one sign of carrier conducts, the coefficient depends on how the relaxation time changes with energy, and not on its length. The second set of values has scattering in proportion to the density of states, which in doped crystals missed measurements by more, nearly always falling short, and sometimes had the wrong sign. Among undoped semimetals it had the measured sign in CoSi, NbP, NbAs, TaAs and ScAs, but on r²SCAN's bands not in Fe₂VAl.", "Doping only moves the Fermi level in the static crystal's bands, which is crude at 10²¹ per cm³. Phonon drag and polarons are left out, and whether the crystal can be so doped or so heated isn't calculated."], "caution": "Some of these results are doubtful; see the notes after them.", "structure": {"cell": {"a": 8.554, "b": 4.376, "c": 10.613}, "sites": [["Sr", "2e", 0.25, 0, 0.2937], ["Ir", "2e", 0.25, 0, 0.8579], ["In", "2a", 0, 0, 0], ["In", "2d", 0, 0.5, 0.5], ["In", "2e", 0.25, 0, 0.6021], ["In", "2f", 0.25, 0.5, 0.0428], ["In", "4j", 0.0612, 0.5, 0.7802]], "relaxed_in": "r²SCAN", "starting_structure": "a calculated one from the Open Quantum Materials Database"}, "values": {"seebeck_coefficient_microvolt_per_K": null}, "ground_state": {"method": "r²SCAN", "program": "dft", "energy_above_hull_meV_per_atom": 0, "magnetic_order": "none"}, "notes_on_the_results": {"notes": ["The interpolation misses further points by about 18 meV, which is more than our check allows. So the figures are only a guide, and aren't counted as this crystal's values.", "The bands are r²SCAN's, corrected by a fit to HSE06's own levels at 60 k-points. Near the edges the fit misses a point that is left out of it by about 29 meV, on average.", "The bands have an overlap of 2.88 eV, against an overlap of 2.62 eV in r²SCAN with spin–orbit coupling. A narrow gap or an overlap can change much with the method, and these results with it. HSE06 was made self-consistent on a thin k-mesh, which can widen a narrow gap by about 0.05 eV.", "Within 0.3 eV of their bottom, the conduction bands have minima at the zone-boundary point k = (0, 0.5, 0.5) (one valley). Here k is in the reciprocal axes of the conventional cell. Valleys with a barrier of under 15 meV between them count as one.", "BoltzTraP2 interpolated the bands from 667 k-points that symmetry leaves distinct, and misses further points in and around the overlap by about 18 meV.", "If the real crystal has a gap, even HSE06 may leave it too narrow or closed, since the structure was relaxed without one, which can move the bonds that set it.", "The undoped crystal's own electrons and holes change the coefficient by 10 μV/K or more up to 10²⁰ per cm³ at 300 K, up to 10²⁰ at 600 K and up to 10²¹ at 900 K, and the second set's often at heavier doping and lower temperature too. Those values, of which some even have their sign reversed, hang on the overlap, and on giving electrons and holes the same relaxation time.", "The undoped values hang on the overlap, and the coefficient above all on the assumption that electrons and holes have the same relaxation time. At 300 K the two sets disagree even in its sign, so the bands alone don't settle it.", "The highest power factor is sought among the dopings of 10¹⁷ to 10²¹ per cm³ that give the coefficient the carriers' own sign, and leave the Fermi level within 0.5 eV of the overlap. At 300, 600 and 900 K it is still rising at one of those limits. At 300, 600 and 900 K its coefficient is under 100 μV/K in size, so the carriers' own conduction of heat would leave a poor thermoelectric."]}, "run_times": {"this_property": ["r²SCAN+SOC single point with band energies, 15 runs (16 atoms, 144 k-points): from 39 s (bands at 6 k-points) to 1.7 min (bands at 65 k-points) on 16 vCPUs (AMD EPYC), summing to 19 min.", "Gaussian-process model of a hybrid's correction to the bands, 5 runs: 1 to 2 s each on 4 vCPUs (AMD EPYC), summing to 7 s.", "HSE06+SOC single point with band energies, 5 runs (16 atoms, 8 k-points, light settings): from 82 s to 2.1 min (both of those: bands at 12 k-points) on 32 vCPUs (AMD EPYC), summing to 8.8 min.", "BoltzTraP2, band interpolation and Boltzmann transport (16 atoms, 23 bands, 667 irreducible k-points): 15 s on 4 vCPUs (AMD EPYC).", "BoltzTraP2, band interpolation and search for valleys (16 atoms, 23 bands, 667 irreducible k-points): 7 s on 4 vCPUs (AMD EPYC).", "Together these used 9.7 vCPU-hours."]}}